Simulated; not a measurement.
{"formula": "RuIrF6", "space_group": "P312", "property": "magnetic ground state among collinear orders", "method": {"name": "r²SCAN", "program": "dft", "known_error": "On insulators without a U in our tests, it told rightly whether a magnet has a net moment or is an antiferromagnet in 124 of 135, missed measured ordered moments by 0.4 μB on average, and gave an order to 9 of 22 that really have none. Its competing phases and elements may have used any of our builds. Put on one zero, their energies agreed within 0.13 meV per atom in nine of ten, but about one magnetic run in fifty ended in another state."}, "notes": ["The moments are spins alone, and a site's is that within a sphere whose radius is about 0.4 of its atom's shortest bond. That holds only a third to three quarters of a 4d or 5d ion's spin.", "The values with spin–orbit coupling rest on a further run, with no atom moved and the spins started along c. All the others leave it out.", "With spin–orbit coupling a gap in r²SCAN is usually too narrow, so it needn't be nearer the real one than the gap without.", "The magnetic orders were compared without spin–orbit coupling, which is strong on Ru, and can change which is lowest."], "caution": "Some of these results are doubtful; see the notes after them.", "structure": {"cell": {"a": 4.882, "c": 4.582}, "sites": [["Ru", "1a", 0, 0, 0], ["Ir", "1d", "1/3", "2/3", 0.5], ["F", "6l", 0.3395, 0.0098, 0.2532]], "relaxed_in": "r²SCAN", "starting_structure": "a calculated one from the Alexandria database"}, "values": {"magnetic_order": "antiferromagnetic", "kind_of_order_is_decided_in_this_method": true, "net_moment_μB_per_formula_unit": 0.0, "site_moments_μB": {"Ru": [0.62, -0.62]}, "with_spin_orbit": {"sizes_of_spin_moments_μB": {"Ru": 0.61}}, "without_it_on_the_same_k_points": {"sizes_of_spin_moments_μB": {"Ru": 0.62}}, "list_of_orders": [{"order": "the ground state's order (spins opposed in all of the Ru–Ru pairs at 4.58 Å and none at 4.88 Å)", "energy_meV_per_magnetic_atom": -2.2}, {"order": "spins opposed in all of the Ru–Ru pairs at 4.58 Å and 2/3 at 4.88 Å", "energy_meV_per_magnetic_atom": -1.8}, {"order": "spins opposed in half of the Ru–Ru pairs at 4.58 Å and 2/3 at 4.88 Å", "energy_meV_per_magnetic_atom": -0.7}, {"order": "parallel spins", "energy_meV_per_magnetic_atom": 0}]}, "ground_state": {"method": "r²SCAN", "program": "dft", "energy_above_hull_meV_per_atom": 34}, "notes_on_the_results": {"notes": ["By their coarse meshes of k-points, the list's energies can be several meV off.", "Spins are opposed in all of the Ru–Ru pairs at 4.58 Å and in none at 4.88 Å. The spins form alternating (001) layers, 4.6 Å apart.", "This is the lowest state found from seven collinear starts. The list's distances and energies, per Ru, are from rougher runs with fewer k-points, on the structure relaxed from parallel spins. With the full k-points, and relaxed only where that promised a gain, this state lies 2.2 meV per Ru below parallel spins. Relaxing this order promised next to no gain, so its structure is the one to which the parallel start relaxed. The list leaves out further states, from +0.8 up.", "Without a U, the gap in r²SCAN of a compound with moments on an open d shell can be several times too narrow."]}}